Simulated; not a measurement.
{"formula": "ZnSe", "space_group": "F-43m", "property": "core-level shift in X-ray photoemission", "of": {"line": "Se 3d", "reference": "2H-NbSe₂, in space group 194"}, "method": {"name": "r²SCAN without spin–orbit coupling, with a core electron taken out of one atom in a supercell of 32 atoms, and the valence electrons relaxed (ΔSCF). Our own script subtracts the reference crystal's result", "program": "VASP 6.6.1, with our DFT code and pydefect 0.10.1 for a charged supercell's images", "known_error": "In our tests on 31 lines of mostly covalent crystals with a gap and no oxygen or halogen, it missed the measured shifts by 0.3 eV on average, usually too high, and by about 0.9 in diamond, AlN and ZnS, while in ionic oxides most shifts were about 1 eV too high."}, "notes": ["The hole leaves the supercell charged. The screening part includes a correction of +0.36 eV for its periodic images, with the electrons' permittivity of 6.4 that our DFT code gives in r²SCAN.", "Counted from the valence band's top, as the known error's measurements of such crystals are too, a shift tells as much of that top as of the atom's charge. Counted from the Fermi level, as most spectra are, the line would lie higher by up to that top's real distance from the conduction band. The top is r²SCAN's, whose error differs between kinds of state, so a small shift between two crystals with unlike tops may be the functional's.", "A positive shift is a higher binding energy than the reference's. The initial-state part is from the level's depth in the ground state, and the screening part is positive where the hole is screened less well than in the reference. Satellites, vibrations and surfaces are left out.", "The level's depth is from the crystal's own cell, and the screening part from two runs of the supercell with the same settings, with the hole and without. There the hole's atom is a species of its own, and the others may have softer PAW files.", "The reference was calculated at its measured structure.", "The remaining notes are on the crystal's structure and ground state.", "The gap in r²SCAN is typically 20 to 30% too narrow, by our tests."], "structure": {"cell": {"a": 5.666}, "sites": [["Zn", "4a", 0, 0, 0], ["Se", "4c", 0.25, 0.25, 0.25]], "relaxed_in": "r²SCAN", "starting_structure": "a measured one from the Crystallography Open Database"}, "values": {"binding_energy_from_the_valence_band_top_eV": 53.45, "binding_energy_shift_eV": 0.35, "initial_state_part_eV": -0.43, "screening_part_eV": 0.78, "counted_from": "the valence band's top", "reference_counted_from": "the Fermi level"}, "ground_state": {"method": "r²SCAN", "program": "our DFT code", "energy_above_hull_meV_per_atom": 0, "magnetic_order": "none"}, "run_times": {"this_property": ["Our DFT code, r²SCAN DFPT permittivity and Born charges with their ground state (2 atoms, 7×7×7 k-mesh, 10×10×10 k-mesh for the density and further k-points of its own for the field's response): 8 s on 4 vCPUs (AMD EPYC).", "pydefect, image-charge correction: 2 s on 4 vCPUs (AMD EPYC).", "Its runs, timed or not, include those on its reference."]}}